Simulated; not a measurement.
{"formula": "C14H6Ag2N2NiO10", "space_group": "P-1", "property": "refractive index and optical absorption", "method": {"name": "r²SCAN+rVV10 by independent particles, moved to HSE06's gap, without excitons, local fields, phonons or spin–orbit coupling", "program": "dft", "known_error": "We have no test on magnets, and in our tests on 54 other crystals with direct gaps over 1.2 eV, it missed the refractive index measured below the gap by 3% on average."}, "notes": ["In a magnet one shift for all transitions is crude, and those within an ion's own shell, which colour many such crystals, are missing. Local fields would lower the index and the absorption most for light polarised perpendicular to its layers. In our tests on four layered semiconductors, that index less the one within the layers was 0.2 to 0.6 too high, so a large birefringence may be half the real one, and a small one many times too small or of the wrong sign.", "The onsets share the error of HSE06's gap. In our tests on 44 magnetic insulators of 3d metals, HSE06 missed the measured gap, mostly an edge of absorption, by 0.7 eV on average, and was usually too wide.", "The remaining notes are on the crystal's structure and ground state.", "Without a U, the gap in r²SCAN+rVV10 of a compound with moments on an open d shell can be several times too narrow.", "r²SCAN+rVV10 can choose the wrong magnetic order, or give one to a crystal that really has none."], "caution": "The crystal's structure or ground state is in some doubt; see the notes after the results.", "values": {"refractive_index_at_long_wavelengths": 1.88, "electronic_permittivity": 3.52, "refractive_index_at_589_nm": 1.93, "refractive_index_at_589_nm_by_polarisation": {"at 43° from a": 1.75, "at 41° from c": 1.96, "at 15° from b": 2.07}, "birefringence_at_long_wavelengths": 0.278, "birefringence_at_589_nm": 0.321, "abbe_number": 19, "onset_of_direct_absorption_at_1_per_μm_eV": 3.6, "onset_above_band_gap_eV": 0.22, "onset_of_direct_absorption_at_10_per_μm_eV": 4.05, "direct_absorption_at_589_nm_per_μm": 0, "efficiency_of_an_ideal_solar_cell_0.5_μm_thick_by_direct_absorption_percent": 1.0}, "structure": {"cell": {"a": 4.836, "b": 8.613, "c": 9.15, "alpha": 93.63, "beta": 95.32, "gamma": 105.09}, "sites": [["Ag", "2i", 0.4047, 0.0318, 0.6398], ["Ni", "1a", 0, 0, 0], ["C", "2i", 0.006, 0.4303, 0.7518], ["C", "2i", 0.1362, 0.3378, 0.3215], ["C", "2i", 0.1534, 0.5, 0.3455], ["C", "2i", 0.1863, 0.5268, 0.8682], ["C", "2i", 0.2025, 0.6894, 0.8893], ["C", "2i", 0.2891, 0.2405, 0.4146], ["C", "2i", 0.4047, 0.8029, 0.0091], ["O", "2i", 0.0573, 0.9087, 0.8056], ["O", "2i", 0.1886, 0.2002, 0.5322], ["O", "2i", 0.3046, 0.8945, 0.09], ["O", "2i", 0.34, 0.2064, 0.9794], ["O", "2i", 0.4972, 0.7898, 0.6357], ["N", "2i", 0.0352, 0.7514, 0.7956], ["H", "2i", 0.0039, 0.6965, 0.2648], ["H", "2i", 0.2853, 0.5702, 0.4413], ["H", "2i", 0.3134, 0.4742, 0.9437]], "relaxed_in": "r²SCAN+rVV10", "starting_structure": "a measured one from the Crystallography Open Database"}, "ground_state": {"method": "r²SCAN+rVV10", "program": "dft", "energy_above_hull_meV_per_atom": 335, "magnetic_order": "antiferromagnetic"}, "notes_on_the_results": {"notes": ["Every transition is moved up by 1.28 eV, which makes the least direct gap 3.49 eV, as in HSE06. The band gap in HSE06 is 3.37 eV, and without phonons nothing is absorbed between the two.", "The transition across r²SCAN+rVV10's least direct gap is forbidden or nearly so: its Kane energy 2|p|²/m is under 0.01 eV. The first transition at that point whose mean Kane energy is 1 eV or more lies 2.09 eV higher.", "Some polarisation reaches 1 per μm at 3.50 eV, and at 3.88 eV all of them do, a spread of 0.38 eV. The first polarisation lies at 50° from a and the last at 28° from c, 84° apart.", "Up to 10 eV, the mean ε₂, smoothed, has peaks of 3.6 at 5.7 eV, 3.3 at 6.6 eV and 1.9 at 8.7 eV.", "The remaining notes are on the crystal's structure and ground state.", "The crystal's relaxation moved far from the starting structure.", "Its volume ends 6% smaller than in the measured structure from which it began. The calculation leaves out thermal and zero-point expansion."]}, "run_times": {"this_property": ["HSE06 single point with band energies (70 atoms, 12 k-points, bands at 6 k-points, spin-polarised): 1.9 min on 32 vCPUs (AMD EPYC).", "r²SCAN+rVV10 single point with independent-particle optics, 2 runs (70 atoms, 60 k-points, spin-polarised): 3.8 min (1 k-point for the optics, 102 empty bands) and 99 min (183 empty bands) on 16 vCPUs (AMD EPYC).", "Together these used 28 vCPU-hours."]}}